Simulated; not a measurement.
{"series": "Rh(cyclo[CCH2CH2CHCHCH2CH2CH])(Cp)* → Rh(Cp)* + cyclo[CCH2CH2CHCHCH2CH2CH]* (Cp is cyclopentadienyl, C5H5), on the clean faces of conductors", "what_changes": "the face", "about": "These values are gathered from the members' own records, and the series may have further members that aren't given here. A pair of members is compared in the methods that have both. The methods disagree on it if two put it in opposite orders, each by more than any stated margin, and it's otherwise too close to tell if one is within that margin. Signs are counted likewise. A percentage is null where the mean size is within the margin. Agreement between methods doesn't show that they're right.", "quantities": [{"quantity": "the reaction's energy, in eV", "methods_and_checks": ["Plane-wave PAW DFT. rev-vdW-DF2 made the structures and vibrations, from starts that learned potentials proposed, and r²SCAN+rVV10, optB88-vdW and RPBE are single points on those structures. optB88-vdW is close kin to rev-vdW-DF2, so their agreement shows little, and RPBE has no dispersion, so it binds large fragments too weakly. A star marks what is adsorbed. Each fragment is alone in its cell on a clean face, where a film that grows is crowded and rough. Energies are electronic, with no zero-point energy unless they say so. Against 9 binding energies of H, O and small molecules on Ru, Rh and Ir, derived from measurements, the mean absolute error was 0.33 eV (29% of the mean size) in rev-vdW-DF2, 0.49 (43%) in r²SCAN+rVV10, 0.33 (29%) in optB88-vdW and 0.29 (25%) in RPBE. In rev-vdW-DF2, all of them were too strong. RPBE's error is mostly that of NH₃ and two alkanes, which it binds too weakly or not at all. In rev-vdW-DF2, 7 differences between them of over 0.2 eV (0.61 on average) were 25% off, and 100% had the right sign. So rev-vdW-DF2 missed our pass mark (0.2 eV and 25%, with differences under 50% off and 85% right in sign). Trends between faces are barely tested. No measured case had a halogen, a precursor or a large ligand, or was on Mo or a compound. In all 26 whole reactions that were checked against tabulated enthalpies (of metal halides, carbonyls and RuO₄), all four methods put the way from the gaseous precursor to the film too far uphill, by a mean 1.6 to 1.9 eV a molecule (47% to 57% of the mean size). Their spread doesn't show this error, and how it's shared among the steps is unknown."], "members": [{"member": "Rh(100)", "note": "Rh(cyclo[CCH2CH2CHCHCH2CH2CH])(Cp)* has a ring that lies on the slab, and holds its Rh by only one carbon, so it's well on the way to splitting.", "rev-vdW-DF2": -0.03, "r²SCAN+rVV10": -0.03, "optB88-vdW": -0.04, "RPBE": -0.45}, {"member": "Rh(211)", "note": "Rh(cyclo[CCH2CH2CHCHCH2CH2CH])(Cp)* has a ring that lies on the slab, and holds its Rh by only one carbon, so it's well on the way to splitting. Rh(Cp)* has a ring that lies on the slab, and holds its Rh by only one carbon, so it's well on the way to splitting.", "rev-vdW-DF2": -0.21, "r²SCAN+rVV10": -0.23, "optB88-vdW": -0.15, "RPBE": -0.41}], "agreement": {"margin": 0.05, "all methods but RPBE": {"on_each_member's_sign": {"agree": 1, "disagree": 0, "too_close_to_tell": 1}, "on_each_pair's_order": {"agree": 1, "disagree": 0}}, "all methods": {"on_each_member's_sign": {"agree": 1, "disagree": 0, "too_close_to_tell": 1}, "on_each_pair's_order": {"agree": 0, "disagree": 0, "too_close_to_tell": 1}}, "r²SCAN+rVV10 against rev-vdW-DF2": {"on_each_member's_sign": {"agree": 1, "disagree": 0, "too_close_to_tell": 1}, "on_each_pair's_order": {"agree": 1, "disagree": 0}, "mean_difference": -0.01, "mean_absolute_difference_as_percent_of_the_mean_size": 8.3, "mean_absolute_difference_in_changes_between_members_as_percent_of_their_mean_size": 11.1}, "optB88-vdW against rev-vdW-DF2": {"on_each_member's_sign": {"agree": 1, "disagree": 0, "too_close_to_tell": 1}, "on_each_pair's_order": {"agree": 1, "disagree": 0}, "mean_difference": 0.025, "mean_absolute_difference_as_percent_of_the_mean_size": 29.2, "mean_absolute_difference_in_changes_between_members_as_percent_of_their_mean_size": 38.9}, "RPBE against rev-vdW-DF2": {"on_each_member's_sign": {"agree": 1, "disagree": 0, "too_close_to_tell": 1}, "on_each_pair's_order": {"agree": 0, "disagree": 0, "too_close_to_tell": 1}, "mean_difference": -0.31, "mean_absolute_difference_as_percent_of_the_mean_size": 258.3, "mean_absolute_difference_in_changes_between_members_as_percent_of_their_mean_size": 122.2}}}, {"quantity": "the barrier, as the rise from the reactants to the highest of them, the top and the products, in eV", "methods_and_checks": ["Plane-wave PAW DFT. rev-vdW-DF2 made the structures and vibrations, from starts that learned potentials proposed, and r²SCAN+rVV10, optB88-vdW and RPBE are single points on those structures. optB88-vdW is close kin to rev-vdW-DF2, so their agreement shows little, and RPBE has no dispersion, so it binds large fragments too weakly. A star marks what is adsorbed. Each fragment is alone in its cell on a clean face, where a film that grows is crowded and rough. Energies are electronic, with no zero-point energy unless they say so. Against 15 barriers of small molecules on Ru, Rh, Ir and NiAl, derived from measurements (three are those of functionals that match molecular beams, one of them RPBE), the mean absolute error was 0.41 eV (46% of the mean size) in rev-vdW-DF2, 0.50 (55%) in r²SCAN+rVV10, 0.35 (39%) in optB88-vdW and 0.16 (18%) in RPBE. On average rev-vdW-DF2 put the 7 from the gas 0.56 eV (77%) too low, the 5 splittings on the surface 0.29 eV (31%) too low and the 3 recombinations 0.28 eV (22%) too high. In rev-vdW-DF2, 29 differences between them of over 0.2 eV (0.87 on average) were 58% off, and 86% had the right sign. So rev-vdW-DF2 missed our pass mark (0.2 eV and 25%, with differences under 50% off and 85% right in sign). RPBE met it. Trends between faces are barely tested. No measured case had a halogen, a precursor or a large ligand, or was on Mo or a silicide. In all 26 whole reactions that were checked against tabulated enthalpies (of metal halides, carbonyls and RuO₄), all four methods put the way from the gaseous precursor to the film too far uphill, by a mean 1.6 to 1.9 eV a molecule (47% to 57% of the mean size). Their spread doesn't show this error, and how it's shared among the steps is unknown."], "members": [{"member": "Rh(100)", "note": "Rh(cyclo[CCH2CH2CHCHCH2CH2CH])(Cp)* has a ring that lies on the slab, and holds its Rh by only one carbon, so it's well on the way to splitting. ", "rev-vdW-DF2": 0.92, "r²SCAN+rVV10": 0.94, "optB88-vdW": 0.91, "RPBE": 0.98}, {"member": "Rh(211)", "note": "Rh(cyclo[CCH2CH2CHCHCH2CH2CH])(Cp)* has a ring that lies on the slab, and holds its Rh by only one carbon, so it's well on the way to splitting. Rh(Cp)* has a ring that lies on the slab, and holds its Rh by only one carbon, so it's well on the way to splitting.", "rev-vdW-DF2": 0.29, "r²SCAN+rVV10": 0.32, "optB88-vdW": 0.32, "RPBE": 0.29}], "agreement": {"margin": 0.05, "all methods but RPBE": {"on_each_member's_sign": {"agree": 2, "disagree": 0}, "on_each_pair's_order": {"agree": 1, "disagree": 0}}, "all methods": {"on_each_member's_sign": {"agree": 2, "disagree": 0}, "on_each_pair's_order": {"agree": 1, "disagree": 0}}, "r²SCAN+rVV10 against rev-vdW-DF2": {"on_each_member's_sign": {"agree": 2, "disagree": 0}, "on_each_pair's_order": {"agree": 1, "disagree": 0}, "mean_difference": 0.025, "mean_absolute_difference_as_percent_of_the_mean_size": 4.1, "mean_absolute_difference_in_changes_between_members_as_percent_of_their_mean_size": 1.6}, "optB88-vdW against rev-vdW-DF2": {"on_each_member's_sign": {"agree": 2, "disagree": 0}, "on_each_pair's_order": {"agree": 1, "disagree": 0}, "mean_difference": 0.01, "mean_absolute_difference_as_percent_of_the_mean_size": 3.3, "mean_absolute_difference_in_changes_between_members_as_percent_of_their_mean_size": 6.3}, "RPBE against rev-vdW-DF2": {"on_each_member's_sign": {"agree": 2, "disagree": 0}, "on_each_pair's_order": {"agree": 1, "disagree": 0}, "mean_difference": 0.03, "mean_absolute_difference_as_percent_of_the_mean_size": 5.0, "mean_absolute_difference_in_changes_between_members_as_percent_of_their_mean_size": 9.5}}}]}